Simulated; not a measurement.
{"step": "CHCCHCC* → CCCHCC* + H*", "covered_by": "O*, 4 in the cell, or 4.4 a nm²", "face": "CoAl(110)", "about": "Part of a network of reactions for the thermal atomic layer deposition of CoAl on itself. The slab was cut from the crystal at rev-vdW-DF2's lattice (a = 2.839 Å), and is 6.2 Å thick, with its lowest 50% of atoms held and Al and Co outermost. It's the face that NiAl and RhAl have lowest in rev-vdW-DF2, and its surface energy is 5% above that of CoAl's own lowest, (210), at the middle of the film's range of chemical potentials. In rev-vdW-DF2's tests of this slab with Cl, CO and an adatom, a finer k-mesh than the energies' moved an energy of adsorption by up to 0.02 eV (0.8%), a wider cell (where the site was the same) by 0.006 eV (0.3%), and more held layers by 0.04 eV (1.9%), where the percentages are of those energies' mean size. The clean slab has no moment in rev-vdW-DF2, but r²SCAN+rVV10 has a magnetic state that is 41 meV an atom lower, which isn't used.", "method": "Plane-wave PAW DFT in our DFT code. rev-vdW-DF2 made the structures and vibrations, from starts that learned potentials proposed, and r²SCAN+rVV10, optB88-vdW and RPBE are single points on those structures. optB88-vdW is close kin to rev-vdW-DF2, so their agreement shows little. RPBE has no dispersion, so it binds large fragments too weakly, to the slab and to each other. A star marks what is adsorbed. Energies are electronic, with no zero-point energy unless they say so. PET-MAD ran with D3 dispersion. The slab is Al32Co32, with its lowest 32 atoms held, in a cell of 0.91 nm² by 22.5 Å, with a dipole correction. Its k-mesh is 2×2 shifted for structures and 3×3 shifted for energies, which are extrapolated from a Gaussian smearing of 0.2 eV. Each energy had a search for lower electronic states. rev-vdW-DF2's also tested for a magnet, and the other methods have spin only where it found one. In a bond or a structure the slab's atoms are marked (s) and the layer's (l), and z is from the slab's highest atom under the layer alone. Atoms count as bonded within 1.22 times the sum of their covalent radii plus 0.1 Å, and hollows of different stacking aren't told apart. Wavenumbers are with the slab held still, so by the reduced mass the stretch of a bond to one of its atoms is too low, by up to about half where that atom is much the lighter. The layer is held still too, so the stretch of a heavy atom's bond to one of its light atoms can be several times too low. The layer's copies are spectators, and whatever the equation names is added to them. Every structure has that same count, which stay whole on the slab but are arranged anew, and its energy is taken against the layer alone, as its own search arranged it, which needn't be the lowest way. What is added can squeeze the spectators into the rest of a small cell, which can cost more than on a wide face at this coverage. Only a metal atom that is added, bare or in a complex, may bond to spectators, and not if one of its ligands is their like. Any other bond to one counts as another species, and so as another step. Whether such a layer would form, or last at a process's temperature, isn't tested here. Each reactant and product is at its lowest found, in a cell of its own with the whole layer.", "the_layer_alone_in_rev-vdW-DF2": {"copies_by_their_bonds": {"O to 2 Al and 1 Co": 4}}, "search": "The learned potential PET-MAD began 18 scans and 40 guesses with the bonds half made, tried tops in 64 further arrangements of the spectators, and refined the lowest. DFT tried 1 of its lowest paths, and a lower one may exist. Moves between sites, of the spectators too, are taken to be faster than the step.", "known_errors": ["Against 15 barriers of small molecules on Ru, Rh, Ir and NiAl, derived from measurements (three are those of functionals that match molecular beams, one of them RPBE), the mean absolute error was 0.41 eV (46% of the mean size) in rev-vdW-DF2, 0.50 (55%) in r²SCAN+rVV10, 0.35 (39%) in optB88-vdW and 0.16 (18%) in RPBE. On average rev-vdW-DF2 put the 7 from the gas 0.56 eV (77%) too low, the 5 splittings on the surface 0.29 eV (31%) too low and the 3 recombinations 0.28 eV (22%) too high. In rev-vdW-DF2, 29 differences between them of over 0.2 eV (0.87 on average) were 58% off, and 86% had the right sign. So rev-vdW-DF2 missed our pass mark (0.2 eV and 25%, with differences under 50% off and 85% right in sign). RPBE met it. Trends between faces are barely tested. No measured case had a halogen, a precursor or a large ligand, or was on Mo or a silicide.", "That check is of clean faces. Among spectators only two values were checked, water's binding among O on Ru and CO's barrier to burning among O on Rh (with 0.44 of a layer, against the measured 0.5), and the mean absolute error was 0.18 eV (20% of the mean size) in rev-vdW-DF2, 0.33 (37%) in r²SCAN+rVV10, 0.18 (21%) in optB88-vdW and 0.27 (30%) in RPBE. These are too few for a pass.", "A lower arrangement may exist. A fragment that is no step's reactant has seldom had such a start.", "Of 161 random states and tops on covered faces, a search twice as long from another seed found one lower by over 0.1 eV for 29 (18%), by 1.12 eV at most, and only a higher one for 25. It found one for 1 of the 2 that had none.", "In 14 random cases with no spin in the narrower cells, VASP's r²SCAN+rVV10 gave the saddles' heights over their two ends within 0.008 eV of this program's on average (1.0% of their mean size), and 0.04 eV at worst."], "outcome": "The top is a saddle that was converged on DFT's forces, with a negative curvature along its mode. DFT relaxations from its two sides gave the structures before and after it. Those could stop at 0.05 eV/Å, so either may be a shelf and no true minimum.", "top_above_the_reactants_eV": {"covered": {"rev-vdW-DF2": 0.61, "r²SCAN+rVV10": 0.62, "optB88-vdW": 0.68, "RPBE": 0.84, "range": "0.23 eV, 33% of their mean size (0.07 eV without RPBE)"}, "clean": {"rev-vdW-DF2": 1.04, "r²SCAN+rVV10": 1.13, "optB88-vdW": 1.06, "RPBE": 1.09}}, "top_above_the_products_eV": {"covered": {"rev-vdW-DF2": 0.98, "r²SCAN+rVV10": 1.12, "optB88-vdW": 1.0, "RPBE": 0.96, "range": "0.16 eV, 16% of their mean size (0.14 eV without RPBE)"}, "clean": {"rev-vdW-DF2": 0.81, "r²SCAN+rVV10": 0.93, "optB88-vdW": 0.78, "RPBE": 0.81}}, "reaction_energy_eV": {"covered": {"rev-vdW-DF2": -0.37, "r²SCAN+rVV10": -0.5, "optB88-vdW": -0.31, "RPBE": -0.12, "range": "0.38 eV, 117% of their mean size (0.19 eV without RPBE)", "signs": "agree"}, "clean": {"rev-vdW-DF2": 0.23, "r²SCAN+rVV10": 0.2, "optB88-vdW": 0.27, "RPBE": 0.28}}, "rise_of_the_top_from_the_clean_face_eV": {"rev-vdW-DF2": 0.06, "r²SCAN+rVV10": 0.02, "optB88-vdW": 0.14, "RPBE": 0.19, "range": "0.17 eV, 166% of their mean size (0.12 eV without RPBE)", "signs": "too near zero to tell"}, "rates": {"about": "By transition-state theory, at kT/h over the highest in free energy of the top and the two sides, with no tunnelling, diffusion or count of equivalent paths. Where two fragments meet, a constant is per site, and is to be multiplied by both coverages. The adsorbate's atoms vibrate harmonically on a rigid slab, with imaginary modes and those under 50 cm⁻¹ raised to that, which understates the entropy of what is loosely bound. They leave out the layer's own vibrations and the entropy of its arrangements.", "°C": [200, 300, 400], "forward": {"rev-vdW-DF2_zero_point_change_to_the_top_eV": -0.13, "rev-vdW-DF2_prefactor_over_the_top_at_300_°C_per_s": "1.3e+13", "log10_rate_constant_per_s": {"rev-vdW-DF2": [7.9, 8.9, 9.6], "r²SCAN+rVV10": [7.8, 8.8, 9.5], "optB88-vdW": [7.1, 8.2, 9.0], "RPBE": [5.4, 6.8, 7.8], "range": [2.5, 2.1, 1.8], "range_without_RPBE": [0.8, 0.7, 0.6]}}, "backward": {"rev-vdW-DF2_zero_point_change_to_the_top_eV": -0.03, "rev-vdW-DF2_prefactor_over_the_top_at_300_°C_per_s": "1.6e+13", "log10_rate_constant_per_s": {"rev-vdW-DF2": [3.0, 4.9, 6.2], "r²SCAN+rVV10": [1.6, 3.7, 5.1], "optB88-vdW": [2.9, 4.7, 6.0], "RPBE": [3.2, 5.0, 6.3], "range": [1.6, 1.3, 1.2], "range_without_RPBE": [1.4, 1.2, 1.1]}}}, "in_rev-vdW-DF2": {"apart": {"CHCCHCC*": "C to 2 Al and 2 Co; C to 1 Co; C to 1 Al and 1 Co; C to 1 Al and 2 Co", "CCCHCC*": "C to 2 Al and 2 Co (×2); C to 1 Co (×2)", "H*": "H to 1 Al and 2 Co"}, "along_the_path": {"before": {"eV_against_the_top_on_the_structures_mesh": -0.61, "parting_C6–H7_Å": 1.1, "bonded": "C to 2 Al and 2 Co; C to 1 Co; C to 1 Al and 1 Co; C to 1 Al and 2 Co"}, "top": {"eV_against_the_top_on_the_structures_mesh": 0.0, "parting_C6–H7_Å": 1.61, "bonded": "C to 2 Al and 2 Co; C to 1 Co (×2); C to 1 Al and 2 Co; H to 1 Co"}, "after": {"eV_against_the_top_on_the_structures_mesh": -0.62, "parting_C6–H7_Å": 3.2, "bonded": "C to 2 Al and 2 Co (×2); C to 1 Co (×2); H to 2 Co"}}, "at_the_top": {"bonds_to_the_slab_Å": {"C1–Co(s)": [1.89, 1.93], "C1–Al(s)": [2.34, 2.42], "C2–Co(s)": [1.93], "C5–Co(s)": [1.95], "C6–Co(s)": [1.85, 1.9], "C6–Al(s)": [2.27], "H7–Co(s)": [1.53]}, "own_bonds_Å": {"C1–C2": 1.36, "C2–C3": 1.41, "C3–H4": 1.09, "C3–C5": 1.41, "C5–C6": 1.35}, "bader_charge_e": -1.86, "bader_charges_e": {"C1": -0.73, "C2": -0.33, "C3": 0.08, "H4": 0.08, "C5": -0.29, "C6": -0.66, "H7": -0.02}, "work_function_eV": {"the_layer_alone": 5.42, "with_it": 5.07}, "wavenumbers_cm-1": "809i 100 209 296 301 382 391 408 432 464 535 562 645 766 897 984 1258 1461 1594 1799 3046", "moment_of_the_cell_μB": {"the_layer_alone": 2.11, "with_it": 0}, "to_the_nearest_spectators_Å": ["H7–O(l) 2.74", "C2–O(l) 3.07", "C5–O(l) 3.10"], "structure_Å": "C1 0.00 0.00 0.91; C2 -0.82 -1.01 1.30; C3 -1.61 -1.92 2.04; H4 -1.73 -1.82 3.13; C5 -2.24 -2.96 1.33; C6 -2.98 -4.00 0.91; H7 -3.53 -5.44 1.36; Al(s) -1.40 1.34 -0.40; Al(s) 2.00 -0.99 -0.03; Co(s) 0.89 1.13 -0.31; Co(s) -0.54 -1.05 -0.61; Co(s) -2.09 -3.25 -0.59; Al(s) -4.64 -3.20 -0.43; Co(s) -3.71 -5.34 -0.16; O(l) -1.54 -7.21 0.71; O(l) 1.75 -2.59 0.72; O(l) 0.11 -4.88 0.70"}}, "notes_on_the_results": {"doubts": ["CHCCHCC* has a moment, but r²SCAN+rVV10 would make the whole slab a magnet. So that method ran without spin, and its energy includes rev-vdW-DF2's change with spin, of -0.03 eV.", "H* has a moment, but r²SCAN+rVV10 would make the whole slab a magnet. So that method ran without spin, and its energy includes rev-vdW-DF2's change with spin, of -0.02 eV.", "The top is taken against the reactant's rearranged layer too.", "The layer alone has a moment, but r²SCAN+rVV10 would make the whole slab a magnet. So that method ran without spin, and its energy includes rev-vdW-DF2's change with spin, of -0.02 eV."]}, "run_times": ["a search for a fragment's layers with the learned potential PET-MAD (80 atoms): 2,320 s on 16 vCPUs (AMD EPYC).", "anneals by molecular dynamics, and relaxations with a learned potential, and not DFT (68 atoms): 111 s on one shared H100.", "relaxations with a learned potential, and not DFT (68 atoms): 1 s on one shared H100.", "rev-vdW-DF2 relaxation of a slab in our DFT code, 5 runs (68 atoms): 38 to 91 s each on 16 vCPUs (AMD EPYC).", "rev-vdW-DF2 single point on a slab in our DFT code, with a search for lower electronic states, 7 runs (68 to 75 atoms): 14 to 1,954 s each on 16 vCPUs (AMD EPYC, Intel Xeon).", "a search for a fragment's poses with the learned potential PET-MAD (71 atoms): 473 s on 16 vCPUs (AMD EPYC).", "a search for a step's saddles with the learned potential PET-MAD, 2 runs (71 to 75 atoms): 635 to 1,609 s each on 16 vCPUs (AMD EPYC, Intel Xeon).", "a search for a fragment's poses among spectators with the learned potential PET-MAD (75 atoms): 633 s on 16 vCPUs (AMD EPYC).", "rev-vdW-DF2 search for a saddle and its ends in our DFT code, with the learned potential PET-MAD choosing the steps (75 atoms): 459 s on 16 vCPUs (Intel Xeon).", "r²SCAN+rVV10 single point on a slab in our DFT code, with a search for lower electronic states, 3 runs (68 to 75 atoms): 77 to 113 s each on 16 vCPUs (AMD EPYC).", "optB88-vdW single point on a slab in our DFT code, with a search for lower electronic states, 3 runs (68 to 75 atoms): 51 to 302 s each on 16 vCPUs (AMD EPYC, Intel Xeon).", "RPBE single point on a slab in our DFT code, with a search for lower electronic states, 3 runs (68 to 75 atoms): 21 to 364 s each on 16 vCPUs (AMD EPYC).", "rev-vdW-DF2 force constants of an adsorbate by finite differences in our DFT code, 2 runs (75 atoms): 235 to 358 s each on 16 vCPUs (AMD EPYC)."]}